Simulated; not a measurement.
{"formula": "Sc2V4O9", "space_group": "P2/c", "property": "refractive index and optical absorption", "method": {"name": "r²SCAN+U by independent particles, moved to HSE06's gap, without excitons, local fields, phonons or spin–orbit coupling", "program": "dft", "known_error": "We have no test on magnets, and in our tests on 54 other crystals with direct gaps over 1.2 eV, it missed the refractive index measured below the gap by 3% on average."}, "notes": ["HSE06 can hold up moments and open a false gap in a compound that is really a metal, as many with one d electron or a mixed valence are.", "The onsets share the error of HSE06's gap. In our tests on seven magnetic oxides of Ti or V, HSE06's gap was 0.9 to 2.2 eV wider than the measured one.", "The remaining notes are on the crystal's structure and ground state.", "In our tests on oxides, the gap in r²SCAN with a U missed measured ones by 0.5 eV on average, and was about as often too wide as too narrow.", "r²SCAN+U can choose the wrong magnetic order, or give one to a crystal that really has none.", "With a U, an order of the d orbitals can distort a crystal far more than it really does."], "caution": "Some of these results are doubtful; see the notes after them.", "structure": {"cell": {"a": 8.897, "b": 5.155, "c": 16.529, "beta": 122.29}, "sites": [["Sc", "4g", 0.1063, 0.2486, 0.3553], ["Sc", "4g", 0.3924, 0.2433, 0.6449], ["V", "4g", 0.0667, 0.2545, 0.9857], ["V", "4g", 0.2337, 0.2461, 0.8147], ["V", "4g", 0.2696, 0.2568, 0.1856], ["V", "4g", 0.4326, 0.2577, 0.0156], ["O", "2e", 0, 0.9419, 0.25], ["O", "2f", 0.5, 0.435, 0.25], ["O", "4g", 0.022, 0.1009, 0.0824], ["O", "4g", 0.154, 0.407, 0.2496], ["O", "4g", 0.1589, 0.4402, 0.5832], ["O", "4g", 0.1862, 0.3856, 0.9193], ["O", "4g", 0.3137, 0.1106, 0.0835], ["O", "4g", 0.3431, 0.0496, 0.4197], ["O", "4g", 0.3452, 0.0936, 0.7521], ["O", "4g", 0.4835, 0.4138, 0.9164]], "relaxed_in": "r²SCAN+U (U = 1 eV on V)", "starting_structure": "a calculated one from the Alexandria database"}, "values": {"refractive_index_at_long_wavelengths": 2.25, "electronic_permittivity": 5.05, "refractive_index_at_589_nm": 2.41, "refractive_index_at_589_nm_by_polarisation": {"along b": 2.34, "at 14° from c": 2.43, "at 46° from a": 2.47}, "birefringence_at_long_wavelengths": 0.061, "birefringence_at_589_nm": 0.128, "abbe_number": null, "onset_of_direct_absorption_at_1_per_μm_eV": 2.41, "onset_above_band_gap_eV": 0.04, "onset_of_direct_absorption_at_10_per_μm_eV": 2.69, "direct_absorption_at_589_nm_per_μm": 0, "efficiency_of_an_ideal_solar_cell_0.5_μm_thick_by_direct_absorption_percent": 14.1}, "ground_state": {"method": "r²SCAN+U", "program": "dft", "energy_above_hull_meV_per_atom": 36, "magnetic_order": "antiferromagnetic"}, "notes_on_the_results": {"notes": ["Every transition is moved up by 1.33 eV, which makes the least direct gap 2.37 eV, as in HSE06. That is also its band gap.", "The transition across r²SCAN+U's least direct gap is weak: its Kane energy 2|p|²/m is 0.01 eV, as a mean over polarisations. The first transition at that point whose mean Kane energy is 1 eV or more lies 2.90 eV higher.", "Some polarisation reaches 1 per μm at 2.37 eV, and at 2.52 eV all of them do, a spread of 0.15 eV. The first polarisation lies at 22° from a and the last along b, 90° apart.", "Up to 9 eV, the mean ε₂, smoothed, has peaks of 2.4 at 2.9 eV, 2.9 at 5.6 eV and 6.8 at 7.9 eV.", "The mean index rises by 0.2868 from 656 to 486 nm, for an Abbe number of 4.9, which doesn't count, since the crystal absorbs at or near those wavelengths.", "Sunlight (AM1.5G) offers 8.0 mA/cm² above the band gap of 2.37 eV, of which a film 500 nm thick on a mirror, with no reflection at its front, absorbs 7.4. With only the radiative loss of a perfect absorber with that gap, a film's efficiency would be 14.1%. That is as uncertain as the absorption near the edge.", "The shift exceeds the gap that it corrects, so the strength of the absorption near the edge is uncertain. Where that absorption is strong, the index is uncertain too, even at long wavelengths. In a magnet one shift for all transitions is crude, and those within an ion's own shell, which colour many such crystals, are missing.", "The remaining notes are on the crystal's structure and ground state.", "The crystal's relaxation began in space group P-3c1 with 30 atoms in the primitive cell, and didn't keep that symmetry.", "Against the structure on which the magnetic orders were first compared, the lowest one's relaxation shifts atoms by up to 0.07 Å."]}, "run_times": {"this_property": ["HSE06 single point with band energies (120 atoms, 4 k-points, bands at 1 k-point, spin-polarised): 8.8 min on 32 vCPUs (Intel Xeon).", "r²SCAN+U single point with independent-particle optics, 2 runs (120 atoms, 36 k-points, spin-polarised): 8.7 min (1 k-point for the optics, 384 empty bands) and 3.3 h (540 empty bands) on 32 vCPUs.", "Together these used 116 vCPU-hours."]}}